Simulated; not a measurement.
{"formula": "Li3SmAs2", "space_group": "P-3m1", "property": "refractive index and optical absorption", "method": {"name": "r²SCAN by independent particles, moved to HSE06's gap, without excitons, local fields, phonons or spin–orbit coupling", "program": "our DFT code", "known_error": "We have no test with 4f electrons held in the core, and in our tests on 54 other crystals with direct gaps over 1.2 eV, it missed the refractive index measured below the gap by 3% on average."}, "notes": ["The 4f electrons of Sm are held in the core, so every transition from or to them is missing, and the real crystal can absorb light below these onsets.", "The onsets share the error of HSE06's gap. In our tests on six semiconductors with 4f electrons in the core, HSE06's gap was narrower than the measured one, mostly an edge of absorption, by 0.35 eV on average and by up to 0.6.", "The remaining notes are on the crystal's structure and ground state.", "Sm is calculated as trivalent, with its 4f electrons held in the core, so their moment and levels are left out. Its PAW file is pslibrary's, regenerated with an added f projector that was set by agreement with VASP.", "Sm's empty 4f level may really lie below the conduction band, and narrow the gap."], "caution": "The crystal's structure or ground state is in some doubt; see the notes after the results.", "structure": {"cell": {"a": 4.263, "c": 6.877}, "sites": [["Li", "1a", 0, 0, 0], ["Li", "2d", "1/3", "2/3", 0.1445], ["Sm", "1b", 0, 0, 0.5], ["As", "2d", "1/3", "2/3", 0.7553]], "relaxed_in": "r²SCAN", "starting_structure": "a calculated one, made by putting other elements into a structure from the Materials Project or the Crystallography Open Database and relaxing it with the learned potential PET-OMat"}, "values": {"refractive_index_at_long_wavelengths": 3.33, "electronic_permittivity": 11.1, "refractive_index_at_589_nm": 3.85, "refractive_index_at_589_nm_by_polarisation": {"across c": 4.1, "along c": 3.34}, "birefringence_at_long_wavelengths": 0.013, "birefringence_at_589_nm": 0.764, "abbe_number": null, "onset_of_direct_absorption_at_1_per_μm_eV": 1.46, "onset_above_band_gap_eV": 0.94, "onset_of_direct_absorption_at_10_per_μm_eV": 1.69, "direct_absorption_at_589_nm_per_μm": 25, "efficiency_of_an_ideal_solar_cell_0.5_μm_thick_by_direct_absorption_percent": 6.7}, "ground_state": {"method": "r²SCAN", "program": "our DFT code", "energy_above_hull_meV_per_atom": 0, "magnetic_order_without_4f_moments": "none"}, "notes_on_the_results": {"notes": ["Every transition is moved up by 0.25 eV, which makes the least direct gap 1.46 eV, as in HSE06. The band gap in HSE06 is 0.52 eV, and without phonons nothing is absorbed between the two.", "The transition across r²SCAN's least direct gap, at L, is allowed: its Kane energy 2|p|²/m is 1.98 eV, as a mean over polarisations (1.0 across c and 3.9 along c).", "The polarisations' onsets lie close together: their spread, from where one reaches 1 per μm to where all do, is 0.01 eV.", "Up to 8 eV, the mean ε₂, smoothed by 0.1 eV, has peaks of 13 at 2.6 eV and 11 at 5.6 eV.", "Light of 589 nm lies above the direct gap, so the index there is the real part of a complex one, which we haven't tested and which can change fast with the wavelength. The mean index doesn't rise from 656 nm to 486, where it is 4.19 and 3.70, so it has no Abbe number.", "Sunlight (AM1.5G) offers 66.2 mA/cm² above the band gap of 0.52 eV, of which a film 500 nm thick on a mirror, with no reflection at its front, absorbs 30.1 by direct transitions. With only the radiative loss of a perfect absorber with that gap, a film's efficiency would be 6.7%. With so indirect a gap a real film also absorbs with a phonon's help, as silicon does, and could be far more efficient.", "The remaining notes are on the crystal's structure and ground state.", "In r²SCAN, a gap as narrow as this crystal's is often half the real one, or less."]}, "run_times": {"this_property": ["Our DFT code, HSE06 single point with band energies (6 atoms, 196 k-points, bands at 2 k-points): 22 s on 16 vCPUs (AMD EPYC).", "Our DFT code, r²SCAN single point with independent-particle optics (6 atoms, 320 k-points, 53 bands, k·p interpolation between the k-points): 33 s on 4 vCPUs (Intel Xeon).", "Our DFT code, r²SCAN single point with independent-particle optics (6 atoms, 320 k-points, 1 k-point for the optics, 14 empty bands): 11 s on 4 vCPUs (Intel Xeon).", "Together these used 8.8 vCPU-minutes."]}}